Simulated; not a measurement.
{"formula": "BaRhIrGa2", "space_group": "P4/nmm", "property": "Bader charges", "method": {"name": "r²SCAN, with Bader's analysis of the density", "program": "our DFT code", "known_error": "In our tests on over 100 crystals, our DFT code's and VASP's mean charges of an element differed by 0.01 e in the median, and by about 0.3 e at most, in perchlorates, where our DFT code's match a calculation with all the electrons."}, "notes": ["Sites are numbered by element in the order of the structure's list, and are given only where an element's atoms differ by 0.05 e or more.", "A Bader charge is not an oxidation state: in a salt it's usually smaller, and in an alloy it also counts how the atoms share the space.", "Our own script averages the atoms' charges, and gives any maximum of the density on a bond between two like atoms of a non-metal or metalloid to those atoms.", "Electrons between the atoms, as in an electride, count as an atom's unless the density has a maximum there.", "The values leave out spin–orbit coupling."], "structure": {"origin_choice": 2, "cell": {"a": 4.429, "c": 10.251}, "sites": [["Ba", "2c", 0.25, 0.25, 0.2414], ["Rh", "2a", 0.75, 0.25, 0], ["Ir", "2c", 0.25, 0.25, 0.623], ["Ga", "2b", 0.75, 0.25, 0.5], ["Ga", "2c", 0.25, 0.25, 0.8829]], "relaxed_in": "r²SCAN", "starting_structure": "a calculated one from the Open Quantum Materials Database"}, "values": {"mean_charges_e": {"Ba": 1.26, "Rh": -0.73, "Ir": -1.32, "Ga": 0.4}, "charges_of_unlike_sites_e": {"Ga1": 0.5, "Ga2": 0.29}, "mean_basin_volumes_Å3": {"Ba": 23.3, "Rh": 20.8, "Ir": 26.6, "Ga": 14.9}}, "ground_state": {"method": "r²SCAN", "program": "our DFT code", "energy_above_hull_meV_per_atom": 97, "magnetic_order": "none"}, "run_times": {"this_property": ["Our DFT code, r²SCAN single point with Bader charges (10 atoms, 432 k-points): 44 s on 4 vCPUs (Intel Xeon)."]}}